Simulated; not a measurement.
{"formula": "Zr2IrZn6", "space_group": "P-3m1", "property": "plasma frequency and Fermi velocity", "method": {"name": "r²SCAN", "program": "The DFT code and BoltzTraP2 26.3.1", "known_error": "In our tests on 28 metals, its plasma frequencies missed the measured ones by 13% in the median and were mostly too high, most of all in the magnets Fe and FeSn, at 1.7 and 2.6 times the measured."}, "notes": ["BoltzTraP2 interpolated the bands from 489 irreducible k-points. The sums over the Fermi surface are at 300 K, without spin–orbit coupling. The plasma frequency is Drude's, unscreened. All electrons are taken to have one mean free path λ, which isn't calculated. Correlations that make electrons heavier are left out."], "values": {"plasma_frequency_eV": 2.97, "rms_fermi_velocity_1e5_m_per_s": 3.73, "resistivity_times_mean_free_path_1e-16_ohm_m2": 22.4, "lowest_plasma_frequency_eV": 2.46, "highest_plasma_frequency_eV": 3.78, "resistivity_times_mean_free_path_along_best_axis_1e-16_ohm_m2": 14.0, "resistivity_times_mean_free_path_along_worst_axis_1e-16_ohm_m2": 32.0}, "structure": {"cell": {"a": 5.43, "c": 5.57}, "sites": [["Zr", "2d", "1/3", "2/3", 0.1409], ["Ir", "1a", 0, 0, 0], ["Zn", "6i", 0.1791, 0.8209, 0.6689]], "relaxed_in": "r²SCAN", "starting_structure": "a calculated one from the Alexandria database"}, "ground_state": {"method": "r²SCAN", "program": "dft", "energy_above_hull_meV_per_atom": 93, "magnetic_order": "none"}, "notes_on_the_results": {"notes": ["The plasma frequency is 2.46 eV in the ab plane and 3.78 along c, with a root mean square of 2.97. On their own k-mesh, these sums have 0.38 states per eV and atom at the Fermi level.", "The resistivity times λ is 32.0 × 10⁻¹⁶ Ω m² in the ab plane and 14.0 along c, with a harmonic mean of 22.4."]}, "run_times": {"this_property": ["r²SCAN single point with band energies (9 atoms, 7×7×7 k-mesh, bands at 76 k-points): 21 s on 4 vCPUs (Intel Xeon).", "r²SCAN single point with band energies, 4 runs (9 atoms, 7×7×7 k-mesh): from 7 s (bands at 489 k-points) to 19 s (bands at 320 k-points) on 16 vCPUs, summing to 50 s.", "BoltzTraP2, band interpolation and Boltzmann transport, 3 runs (9 atoms, 6 bands): from 3 s (76 irreducible k-points) to 9 s (489 irreducible k-points) on 4 vCPUs (AMD EPYC), summing to 15 s.", "Together these used 16 vCPU-minutes."]}}